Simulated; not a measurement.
{"formula": "Mg2PdBi", "space_group": "Pmma", "property": "electric field gradients and quadrupole couplings", "method": {"name": "r²SCAN", "program": "our DFT code", "known_error": "In our tests on 74 crystals, 83 quadrupole couplings of various elements lay typically 10% from the measured ones, and within 25% four times in five, though small ones can be far off."}, "notes": ["The gradients are for atoms at rest. Vzz is the tensor's principal value of largest size. A coupling is the size of eQVzz/h, for the isotope's tabulated quadrupole moment Q (Stone, IAEA, INDC(NDS)-0833, 2021, and for Bi arXiv:2503.19488). A site's number counts its element's sites in the structure's order. The gradients are calculated with harder PAW data than usual, which can change the gradients at elements other than Bi by about a tenth.", "Spin–orbit coupling is left out, which can move the gradients at and beside Bi. In our tests it moved some heavy elements' by next to nothing, and Bi's in Bi₂Se₃ by over half.", "The gradient at Pd is what is left of large parts that cancel. In our repeats of gradients over 0.3 × 10²¹ V/m² that passed our other checks, our DFT code's and VASP's sizes differed by over a quarter at 3 of 36 sites of Pd and 12 of 55 of Pt."], "caution": "Some of these results are doubtful; see the notes after them.", "values": {"sites": {"Mg1": {"Vzz_1e21_V_per_m2": -1.6, "asymmetry": 0.93, "isotope": "25Mg", "quadrupole_coupling_size_MHz": 7.68, "highest_NQR_line_MHz": 2.05}, "Mg2": {"Vzz_1e21_V_per_m2": 0.83, "asymmetry": 0.35, "isotope": "25Mg", "quadrupole_coupling_size_MHz": 4.01, "highest_NQR_line_MHz": 1.17}, "Pd": {"Vzz_1e21_V_per_m2": -2.58, "asymmetry": 0.55, "isotope": "105Pd", "quadrupole_coupling_size_MHz": 41.1, "highest_NQR_line_MHz": 11.7}, "Bi": {"Vzz_1e21_V_per_m2": 35.2, "asymmetry": 0.97, "Vzz_axis": "along b (towards a neighbouring Bi)", "isotope": "209Bi", "quadrupole_coupling_size_MHz": 359, "highest_NQR_line_MHz": 55.0}}}, "structure": {"cell": {"a": 4.515, "b": 3.1, "c": 12.709}, "sites": [["Mg", "2e", 0.25, 0, 0.0933], ["Mg", "2e", 0.25, 0, 0.7372], ["Pd", "2f", 0.25, 0.5, 0.9153], ["Bi", "2f", 0.25, 0.5, 0.3868]], "relaxed_in": "r²SCAN", "starting_structure": "a calculated one from the Alexandria database"}, "ground_state": {"method": "r²SCAN", "program": "our DFT code", "energy_above_hull_meV_per_atom": 122, "magnetic_order": "none"}, "notes_on_the_results": {"notes": ["By Löwdin's projections, Bi's p orbital along the axis of Vzz holds 1.02 electrons, and the two across it 1.38 each on average. These counts move charge from anions to cations, so they compare only between sites with like neighbours, and to about 0.03 electron. In our tests such counts followed large changes of a gradient, but not always those of about 10%.", "At Mg1, Mg2 and Pd, a coarser mesh of k-points may change the gradient by up to a quarter, or by 0.04 × 10²¹ V/m² where it is small.", "Where the asymmetry is near 1, Vzz's sign and axis say little."]}, "run_times": {"this_property": ["Our DFT code, r²SCAN single point with electric field gradients, 2 runs (8 atoms, 800 eV cutoff): 18 s (1,056 k-points) and 31 s (2,240 k-points) on 16 vCPUs (AMD EPYC).", "Our DFT code, r²SCAN single point (8 atoms, 504 k-points): 19 s on 4 vCPUs (AMD EPYC).", "Together these used 14 vCPU-minutes."]}}